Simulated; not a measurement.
{"formula": "ScNiAl", "space_group": "Pnma", "property": "optical response and colour of a metal", "method": {"name": "r²SCAN", "program": "dft", "known_error": "In our tests on 21 metals, its reflectance near 633 nm missed the measured one by 4 percentage points in the median, but by 19 to 28 in copper, TiN and AuAl₂, and in an earlier test by 38 in VN."}, "notes": ["The spectrum is that of independent particles, without local fields or spin–orbit coupling. The free electrons' damping isn't calculated, but taken as 0.1 eV. The transitions between bands are smeared by 0.1 eV, and their lifetimes, which would smooth peaks and dips, are left out.", "A reflectance is a flat surface's at normal incidence, and the colour is that of its mirror reflection in daylight. They and ε are means over polarisations. The film is free-standing and has that mean ε, and the sunlight is AM1.5G. The sphere is far smaller than the wavelength, and a value for a range is a mean over photon energy.", "The lowest plasmon is taken as the first energy at which ε₁ rises through zero with an ε₂ under 2, or under 5 if that zero is sharp. The strongest peak of energy loss can lie far higher. Over 8 eV ε₁ often grazes zero, so the plasmon can be many eV wide, and another zero could have counted. Its energy hasn't been tested against measurement."], "structure": {"cell": {"a": 6.268, "b": 4.122, "c": 7.321}, "sites": [["Sc", "4c", 0.0317, 0.25, 0.177], ["Ni", "4c", 0.2625, 0.25, 0.8786], ["Al", "4c", 0.1439, 0.25, 0.5592]], "relaxed_in": "r²SCAN", "starting_structure": "a calculated one from the Open Quantum Materials Database"}, "values": {"unscreened_plasma_energy_of_free_electrons_eV": 3.58, "least_unscreened_plasma_energy_over_polarisations_eV": 2.82, "polarisation_of_plasmon_and_onset": "along b", "lowest_plasmon_eV": 15.13, "interband_onset_eV": null, "reflectance_percent": {"450 nm": 53, "550 nm": 58, "633 nm": 55, "650 nm": 56}, "permittivity_at_633_nm": {"ε1": -0.34, "ε2": 22}, "interband_ε2": {"0.5 eV": 58, "0.75 eV": 44, "1 eV": 42, "1.25 eV": 36, "1.5 eV": 27, "2 eV": 22, "3 eV": 11, "5 eV": 7.2}, "plasmonic_quality_−ε1/ε2_at_633_nm": 0.02, "colour_CIELAB": {"L*": 80, "a*": -4, "b*": 4, "C*": 5}, "sunlight_absorbed_by_an_opaque_piece_percent": 40, "daylight_through_a_10_nm_film_percent": 21, "width_of_hyperbolic_range_eV": 0.0, "absorption_of_a_small_sphere_in_water_um2_per_um3": {"400 to 700 nm": 17, "700 to 1350 nm": 4.7}, "mean_interband_ε2_from_800_to_2500_nm": 40}, "ground_state": {"method": "r²SCAN", "program": "dft", "energy_above_hull_meV_per_atom": 0, "magnetic_order": "none"}, "notes_on_the_results": {"notes": ["The free electrons' plasma energy is 3.58 eV (3.9 along a, 3.9 along b and 2.8 along c). The plasmon is given for light polarised along b, where the crystal conducts best. That polarisation's ε₁ first rises through zero at 0.88 eV, but with an ε₂ of 28 that is too damped to count as a plasmon. The lowest zero that is sharp, or has little loss, is the plasmon at 15.13 eV.", "For light polarised along b, the ε₂ of the transitions between bands is already over 1 at 0.3 eV, the lowest energy that is looked at, so no onset is given. A clear window, in which it stays under 1 just above the plasmon, is looked for only where the plasmon lies under 5 eV.", "At 633 nm, by axis, ε is −5.0 + 14i along a, 3.1 + 16i along b and 0.98 + 35i along c. Depending on the polarisation, it reflects 56% along a, 47% along b and 62% along c, a contrast of 15 points.", "The absorption of a small sphere of it in water has no strong, clear peak between 0.5 and 5 eV, but rises to 65 μm² per μm³ by 5 eV. The sphere's plasmon needs ε₁ near −3.5 and a small ε₂.", "From 0.38 eV to 2.22 eV, ε₁ is negative for one polarisation and positive for another, and that is the widest of several such stretches. But to count as hyperbolic it has to be larger in size than ε₂ in both, and no such range is 0.05 eV wide. Within that stretch it comes nearest at 0.76 eV, where ε is −8.5 + 74i along a, −14 + 26i along b and 21 + 40i along c."]}, "run_times": {"this_property": ["r²SCAN single point with independent-particle optics (12 atoms, 320 k-points, 160-point k-mesh for the optics, 164 bands, k·p interpolation between the k-points): 2.6 min on 4 vCPUs (AMD EPYC)."]}}